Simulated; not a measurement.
{"formula": "Ti4Pt2O", "space_group": "Fd-3m", "property": "electric field gradients and quadrupole couplings", "method": {"name": "r²SCAN", "program": "dft", "known_error": "In our tests on 74 crystals, none a known magnet or with a U, 83 quadrupole couplings lay typically 10% from the measured ones, but small ones can be far off, and in four salts with nearly degenerate d orbitals Fe's Mössbauer splittings were mostly 1.6 to 3 times too large."}, "notes": ["The gradients are for atoms at rest. Vzz is the tensor's principal value of largest size. A coupling is the size of eQVzz/h, for the isotope's tabulated quadrupole moment Q (Stone, IAEA, INDC(NDS)-0833, 2021). A site's number counts its element's sites in the structure's order.", "Spin–orbit coupling is left out, which can move the gradients at and beside Pt. In our tests it moved some heavy elements' by next to nothing, and Bi's in Bi₂Se₃ by over half.", "The gradients are those of the magnetic state, whose order, uneven filling of the orbitals or slight distortion can give a site a gradient or an asymmetry that the structure's symmetry forbids. Where it makes a site's atoms differ, the largest is given. An NQR line leaves out the hyperfine field of that order, which would split it."], "caution": "Some of these results are doubtful; see the notes after them.", "structure": {"origin_choice": 2, "cell": {"a": 11.692}, "sites": [["Ti", "16c", 0, 0, 0], ["Ti", "48f", 0.4426, 0.125, 0.125], ["Pt", "32e", 0.2169, 0.2169, 0.2169], ["O", "16d", 0.5, 0.5, 0.5]], "relaxed_in": "r²SCAN", "starting_structure": "a guess, made by putting other elements into another crystal's structure, and relaxing or resizing it with learned potentials"}, "values": {"sites": {"Ti1": {"Vzz_1e21_V_per_m2": -2.17, "asymmetry": 0.0, "Vzz_axis": "along ⟨111⟩", "isotope": "49Ti", "quadrupole_coupling_size_MHz": 13.0, "highest_NQR_line_MHz": 2.78}, "Ti2": {"Vzz_1e21_V_per_m2": -4.2, "asymmetry": 0.31, "Vzz_axis": "along ⟨110⟩", "isotope": "49Ti", "quadrupole_coupling_size_MHz": 25.1, "highest_NQR_line_MHz": 5.33}, "Pt": {"Vzz_1e21_V_per_m2": null}, "O": {"Vzz_1e21_V_per_m2": 1.0, "asymmetry": 0.0, "isotope": "17O", "quadrupole_coupling_size_MHz": 0.622, "highest_NQR_line_MHz": 0.186}}}, "ground_state": {"method": "r²SCAN", "program": "dft", "energy_above_hull_meV_per_atom": 0, "magnetic_order": "ferromagnetic", "kind_of_order_is_decided_in_this_method": false}, "notes_on_the_results": {"notes": ["In 10²¹ V/m², Vzz comes out as +10.8 (asymmetry 0.00) at Pt. That isn't given as a value, since it's what is left of large parts that cancel, on which our codes have disagreed.", "At O, a coarser mesh of k-points may change the gradient by up to a quarter, or by 0.04 × 10²¹ V/m² where it is small.", "The remaining notes are on the crystal's structure and ground state.", "The magnetic order is undecided, since the lowest states are too close to rank with confidence. DFT often gives a metal weak moments that the real one lacks, so this one's may not be real."]}, "run_times": {"this_property": ["r²SCAN single point with electric field gradients, 2 runs (28 atoms, spin-polarised): 26 s (5×5×5 k-mesh) and 51 s (7×7×7 k-mesh) on 16 vCPUs (Intel Xeon)."]}}